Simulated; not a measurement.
{"material": "amorphous Ti₀.₉Ta₀.₁O₁.₇₆N₀.₂ on GaN", "family": "amorphous insulators on GaN and silicon carbide", "design": {"channel": "GaN", "host": "Ti", "guest": "Ta", "share": 0.1, "nitrogen": 0.1}, "what": "one periodic stack of amorphous Ti₀.₉Ta₀.₁O₁.₇₆N₀.₂ and GaN(0001), with two interfaces", "formula": "Ga120Ta4Ti33H18N128O73", "method": "Quenched from the melt with the learned potential PET-MAD, and partly relaxed in r²SCAN with the channel's inner planes held. The barriers use this stack's line-up, HSE06 edges for the channel, and dielectric-dependent PBE0 edges for the vibrating glass. The channel is two mirrored halves, whose backs are capped with hydrogen and face each other across a gap.", "check_against_measurements": {"summary": "Barriers for holes were compared with 18 photoemission values from three groups, mostly of simple oxides on GaN. A change of insulator within one group's values was 0.63 eV off, against 1.03 eV for predicting no change, but among the metal oxides alone it was hardly better than predicting no change. Barriers for electrons failed the same check (1.6 eV off, no better than no change), and oxynitrides, the interface's own dipole and the other properties are unchecked.", "properties": {"barrier for holes": {"bar": "missed, with an error in a change of 0.63 eV, where 0.5 was allowed and predicting no change gives 1.03", "least_change_taken_as_resolved": "0.65 eV"}}, "failed": {"barrier for electrons": "an error in a change of 1.63 eV, against a bar of 0.50 and 1.60 for predicting no change"}}, "known_limit": "Against 12 measured cases on GaN and SiC, ten of this method's conduction edges were within about 0.8 eV, as often high as low. MgO's was about 3 eV too low, and that of an oxide of Al and Ti 1.5 eV too high. So a change in the barrier for electrons between insulators was no better than predicting none.", "caveats": ["By our own rule, a cell is partly crystallised if its cations' strongest Bragg peak is over half a perfect crystal's. Glassy ones have 0.15 to 0.4 of it, and some lie between.", "The hybrid's gaps of these glasses can miss those of real films by about 2 eV either way. Silica's is 9.9 eV against a measured 8.9 (Afanas'ev and Stesmans, 2000), and MgO's barriers on GaN are 2.3 eV for holes and 0.1 for electrons, against a measured 1.2 and 2.8 (Supardan and colleagues, 2019)."], "against_photoemission": "This very pair wasn't compared. In the check's TiO₂ on GaN, the insulator's conduction edge over the channel's valence edge is 0.53 eV above one group's measured value, and the barrier for holes is 0.34 eV above one group's measured value. Nitrogen moves the valence edge, and this design may miss by another amount.", "quench_ps": 13.8, "partly_crystallised": false, "strongest_bragg_peak_of_the_cations": 0.268, "barriers_ev": {"electrons": 0.743, "holes": 0.123}, "r2scan_gap_at_one_k_point_ev": 2.002, "largest_force_left_ev_angstrom": 0.312, "structure_from_learned_potential": {"lattice_angstrom": [[9.567, 5.524, 0.0], [-9.567, 5.524, 0.0], [0.0, 0.0, 46.128]], "sites_fractional": [["Ga", 0.9972, 0.5016, 0.6073], ["Ga", 0.168, 0.8382, 0.6075], ["Ga", 0.9967, 0.9981, 0.61], ["Ga", 0.157, 0.3297, 0.6092], ["Ga", 0.3273, 0.6646, 0.6071], ["Ga", 0.3351, 0.1665, 0.6069], ["Ga", 0.4945, 0.4975, 0.6066], ["Ga", 0.6573, 0.8306, 0.6094], ["Ga", 0.4953, 0.9976, 0.6034], ["Ga", 0.6617, 0.3406, 0.6093], ["Ga", 0.8371, 0.6712, 0.6093], ["Ga", 0.8261, 0.166, 0.6082], ["N", 0.1641, 0.6696, 0.5941], ["N", 0.3303, 0.0001, 0.592], ["N", 0.1649, 0.1666, 0.5959], ["N", 0.3251, 0.4949, 0.5942], ["N", 0.4952, 0.8279, 0.5927], ["N", 0.4966, 0.335, 0.5932], ["N", 0.6662, 0.6677, 0.5961], ["N", 0.827, 0.9971, 0.5956], ["N", 0.6633, 0.1726, 0.5949], ["N", 0.8316, 0.503, 0.5948], ["N", 0.0004, 0.8366, 0.594], ["N", 0.9927, 0.3309, 0.5942], ["Ga", 0.1666, 0.6675, 0.5518], ["Ga", 0.3321, 0.9997, 0.5506], ["Ga", 0.1663, 0.1667, 0.5526], ["Ga", 0.3318, 0.4987, 0.5519], ["Ga", 0.4998, 0.8317, 0.551], ["Ga", 0.4999, 0.3334, 0.5514], ["Ga", 0.6674, 0.6674, 0.5526], ["Ga", 0.8327, 0.9993, 0.5526], ["Ga", 0.6674, 0.1689, 0.552], ["Ga", 0.8331, 0.5006, 0.5523], ["Ga", 0.0002, 0.834, 0.552], ["Ga", 0.9993, 0.333, 0.5519], ["N", 0.0, 0.5, 0.5381], ["N", 0.1667, 0.8333, 0.5381], ["N", 0.0, 0.0, 0.5381], ["N", 0.1667, 0.3333, 0.5381], ["N", 0.3333, 0.6667, 0.5381], ["N", 0.3333, 0.1667, 0.5381], ["N", 0.5, 0.5, 0.5381], ["N", 0.6667, 0.8333, 0.5381], ["N", 0.5, 0.0, 0.5381], ["N", 0.6667, 0.3333, 0.5381], ["N", 0.8333, 0.6667, 0.5381], ["N", 0.8333, 0.1667, 0.5381], ["Ga", 0.0, 0.5, 0.4956], ["Ga", 0.1667, 0.8333, 0.4956], ["Ga", 0.0, 0.0, 0.4956], ["Ga", 0.1667, 0.3333, 0.4956], ["Ga", 0.3333, 0.6667, 0.4956], ["Ga", 0.3333, 0.1667, 0.4956], ["Ga", 0.5, 0.5, 0.4956], ["Ga", 0.6667, 0.8333, 0.4956], ["Ga", 0.5, 0.0, 0.4956], ["Ga", 0.6667, 0.3333, 0.4956], ["Ga", 0.8333, 0.6667, 0.4956], ["Ga", 0.8333, 0.1667, 0.4956], ["N", 0.1667, 0.6667, 0.4818], ["N", 0.3333, 1.0, 0.4818], ["N", 0.1667, 0.1667, 0.4818], ["N", 0.3333, 0.5, 0.4818], ["N", 0.5, 0.8333, 0.4818], ["N", 0.5, 0.3333, 0.4818], ["N", 0.6667, 0.6667, 0.4818], ["N", 0.8333, 1.0, 0.4818], ["N", 0.6667, 0.1667, 0.4818], ["N", 0.8333, 0.5, 0.4818], ["N", 0.0, 0.8333, 0.4818], ["N", 1.0, 0.3333, 0.4818], ["Ga", 0.1667, 0.6667, 0.4393], ["Ga", 0.3333, 1.0, 0.4393], ["Ga", 0.1667, 0.1667, 0.4393], ["Ga", 0.3333, 0.5, 0.4393], ["Ga", 0.5, 0.8333, 0.4393], ["Ga", 0.5, 0.3333, 0.4393], ["Ga", 0.6667, 0.6667, 0.4393], ["Ga", 0.8333, 1.0, 0.4393], ["Ga", 0.6667, 0.1667, 0.4393], ["Ga", 0.8333, 0.5, 0.4393], ["Ga", 0.0, 0.8333, 0.4393], ["Ga", 1.0, 0.3333, 0.4393], ["N", 0.0, 0.5, 0.4255], ["N", 0.1667, 0.8333, 0.4255], ["N", 0.0, 0.0, 0.4255], ["N", 0.1667, 0.3333, 0.4255], ["N", 0.3333, 0.6667, 0.4255], ["N", 0.3333, 0.1667, 0.4255], ["N", 0.5, 0.5, 0.4255], ["N", 0.6667, 0.8333, 0.4255], ["N", 0.5, 0.0, 0.4255], ["N", 0.6667, 0.3333, 0.4255], ["N", 0.8333, 0.6667, 0.4255], ["N", 0.8333, 0.1667, 0.4255], ["Ga", 0.0, 0.5, 0.383], ["Ga", 0.1667, 0.8333, 0.383], ["Ga", 0.0, 0.0, 0.383], ["Ga", 0.1667, 0.3333, 0.383], ["Ga", 0.3333, 0.6667, 0.383], ["Ga", 0.3333, 0.1667, 0.383], ["Ga", 0.5, 0.5, 0.383], ["Ga", 0.6667, 0.8333, 0.383], ["Ga", 0.5, 0.0, 0.383], ["Ga", 0.6667, 0.3333, 0.383], ["Ga", 0.8333, 0.6667, 0.383], ["Ga", 0.8333, 0.1667, 0.383], ["N", 0.1667, 0.6667, 0.3692], ["N", 0.3333, 1.0, 0.3692], ["N", 0.1667, 0.1667, 0.3692], ["N", 0.3333, 0.5, 0.3692], ["N", 0.5, 0.8333, 0.3692], ["N", 0.5, 0.3333, 0.3692], ["N", 0.6667, 0.6667, 0.3692], ["N", 0.8333, 1.0, 0.3692], ["N", 0.6667, 0.1667, 0.3692], ["N", 0.8333, 0.5, 0.3692], ["N", 0.0, 0.8333, 0.3692], ["N", 1.0, 0.3333, 0.3692], ["H", 0.3333, 1.0, 0.3471], ["H", 0.1667, 0.1667, 0.3471], ["H", 0.3333, 0.5, 0.3471], ["H", 0.5, 0.8333, 0.3471], ["H", 0.6667, 0.6667, 0.3471], ["H", 0.6667, 0.1667, 0.3471], ["H", 0.8333, 0.5, 0.3471], ["H", 0.0, 0.8333, 0.3471], ["H", 1.0, 0.3333, 0.3471], ["Ga", 0.0051, 0.5061, 0.0015], ["Ga", 0.1651, 0.8341, 0.9993], ["Ga", 0.0007, 0.0017, 0.0018], ["Ga", 0.1693, 0.3398, 0.999], ["Ga", 0.3355, 0.672, 0.0012], ["Ga", 0.3299, 0.1684, 0.9994], ["Ga", 0.5001, 0.5053, 0.9995], ["Ga", 0.6711, 0.8402, 0.0002], ["Ga", 0.5023, 0.0066, 0.9991], ["Ga", 0.6698, 0.3393, 0.999], ["Ga", 0.8333, 0.6688, 0.0011], ["Ga", 0.8398, 0.1757, 0.999], ["N", 0.1695, 0.6725, 0.0151], ["N", 0.333, 0.0033, 0.0127], ["N", 0.1682, 0.1721, 0.0137], ["N", 0.3354, 0.5048, 0.014], ["N", 0.5041, 0.8412, 0.0133], ["N", 0.4993, 0.3354, 0.0127], ["N", 0.666, 0.6707, 0.0139], ["N", 0.8367, 0.0078, 0.0139], ["N", 0.6701, 0.1723, 0.0127], ["N", 0.8348, 0.5016, 0.0139], ["N", 0.9998, 0.8334, 0.0145], ["N", 0.0046, 0.3387, 0.0147], ["Ga", 0.167, 0.6675, 0.0567], ["Ga", 0.3332, 0.0002, 0.0557], ["Ga", 0.1674, 0.168, 0.0562], ["Ga", 0.3334, 0.5003, 0.0562], ["Ga", 0.5007, 0.8347, 0.056], ["Ga", 0.4999, 0.3335, 0.0557], ["Ga", 0.6662, 0.6671, 0.0562], ["Ga", 0.8338, 0.0015, 0.0562], ["Ga", 0.6675, 0.1676, 0.0556], ["Ga", 0.8335, 0.4997, 0.0563], ["Ga", 0.0003, 0.8329, 0.0565], ["Ga", 0.0008, 0.3337, 0.0564], ["N", 0.0, 0.5, 0.0702], ["N", 0.1667, 0.8333, 0.0702], ["N", 0.0, 0.0, 0.0702], ["N", 0.1667, 0.3333, 0.0702], ["N", 0.3333, 0.6667, 0.0702], ["N", 0.3333, 0.1667, 0.0702], ["N", 0.5, 0.5, 0.0702], ["N", 0.6667, 0.8333, 0.0702], ["N", 0.5, 0.0, 0.0702], ["N", 0.6667, 0.3333, 0.0702], ["N", 0.8333, 0.6667, 0.0702], ["N", 0.8333, 0.1667, 0.0702], ["Ga", 0.0, 0.5, 0.1126], ["Ga", 0.1667, 0.8333, 0.1126], ["Ga", 0.0, 0.0, 0.1126], ["Ga", 0.1667, 0.3333, 0.1126], ["Ga", 0.3333, 0.6667, 0.1126], ["Ga", 0.3333, 0.1667, 0.1126], ["Ga", 0.5, 0.5, 0.1126], ["Ga", 0.6667, 0.8333, 0.1126], ["Ga", 0.5, 0.0, 0.1126], ["Ga", 0.6667, 0.3333, 0.1126], ["Ga", 0.8333, 0.6667, 0.1126], ["Ga", 0.8333, 0.1667, 0.1126], ["N", 0.1667, 0.6667, 0.1265], ["N", 0.3333, 1.0, 0.1265], ["N", 0.1667, 0.1667, 0.1265], ["N", 0.3333, 0.5, 0.1265], ["N", 0.5, 0.8333, 0.1265], ["N", 0.5, 0.3333, 0.1265], ["N", 0.6667, 0.6667, 0.1265], ["N", 0.8333, 1.0, 0.1265], ["N", 0.6667, 0.1667, 0.1265], ["N", 0.8333, 0.5, 0.1265], ["N", 0.0, 0.8333, 0.1265], ["N", 1.0, 0.3333, 0.1265], ["Ga", 0.1667, 0.6667, 0.1689], ["Ga", 0.3333, 1.0, 0.1689], ["Ga", 0.1667, 0.1667, 0.1689], ["Ga", 0.3333, 0.5, 0.1689], ["Ga", 0.5, 0.8333, 0.1689], ["Ga", 0.5, 0.3333, 0.1689], ["Ga", 0.6667, 0.6667, 0.1689], ["Ga", 0.8333, 1.0, 0.1689], ["Ga", 0.6667, 0.1667, 0.1689], ["Ga", 0.8333, 0.5, 0.1689], ["Ga", 0.0, 0.8333, 0.1689], ["Ga", 1.0, 0.3333, 0.1689], ["N", 0.0, 0.5, 0.1828], ["N", 0.1667, 0.8333, 0.1828], ["N", 0.0, 0.0, 0.1828], ["N", 0.1667, 0.3333, 0.1828], ["N", 0.3333, 0.6667, 0.1828], ["N", 0.3333, 0.1667, 0.1828], ["N", 0.5, 0.5, 0.1828], ["N", 0.6667, 0.8333, 0.1828], ["N", 0.5, 0.0, 0.1828], ["N", 0.6667, 0.3333, 0.1828], ["N", 0.8333, 0.6667, 0.1828], ["N", 0.8333, 0.1667, 0.1828], ["Ga", 0.0, 0.5, 0.2252], ["Ga", 0.1667, 0.8333, 0.2252], ["Ga", 0.0, 0.0, 0.2252], ["Ga", 0.1667, 0.3333, 0.2252], ["Ga", 0.3333, 0.6667, 0.2252], ["Ga", 0.3333, 0.1667, 0.2252], ["Ga", 0.5, 0.5, 0.2252], ["Ga", 0.6667, 0.8333, 0.2252], ["Ga", 0.5, 0.0, 0.2252], ["Ga", 0.6667, 0.3333, 0.2252], ["Ga", 0.8333, 0.6667, 0.2252], ["Ga", 0.8333, 0.1667, 0.2252], ["N", 0.1667, 0.6667, 0.2391], ["N", 0.3333, 1.0, 0.2391], ["N", 0.1667, 0.1667, 0.2391], ["N", 0.3333, 0.5, 0.2391], ["N", 0.5, 0.8333, 0.2391], ["N", 0.5, 0.3333, 0.2391], ["N", 0.6667, 0.6667, 0.2391], ["N", 0.8333, 1.0, 0.2391], ["N", 0.6667, 0.1667, 0.2391], ["N", 0.8333, 0.5, 0.2391], ["N", 0.0, 0.8333, 0.2391], ["N", 1.0, 0.3333, 0.2391], ["H", 0.3333, 1.0, 0.2612], ["H", 0.1667, 0.1667, 0.2612], ["H", 0.3333, 0.5, 0.2612], ["H", 0.5, 0.8333, 0.2612], ["H", 0.6667, 0.6667, 0.2612], ["H", 0.6667, 0.1667, 0.2612], ["H", 0.8333, 0.5, 0.2612], ["H", 0.0, 0.8333, 0.2612], ["H", 1.0, 0.3333, 0.2612], ["O", 0.2546, 0.0384, 0.6955], ["O", 0.044, 0.6622, 0.8604], ["Ti", 0.6073, 0.8075, 0.7745], ["O", 0.1703, 0.9497, 0.9038], ["Ti", 0.033, 0.1561, 0.8867], ["O", 0.3771, 0.2207, 0.7504], ["O", 0.6925, 0.1046, 0.8439], ["Ti", 0.3403, 0.5364, 0.8199], ["O", 0.6564, 0.3981, 0.6467], ["O", 0.7114, 0.7907, 0.7441], ["Ti", 0.3297, 0.3799, 0.9342], ["N", 0.3649, 0.1971, 0.862], ["O", 0.6755, 0.6902, 0.915], ["O", 0.7669, 0.4824, 0.6995], ["Ti", 0.3333, 0.8421, 0.7666], ["O", 0.5084, 0.8647, 0.7548], ["O", 0.0908, 0.1077, 0.8015], ["O", 0.383, 0.265, 0.8015], ["N", 0.1785, 0.3541, 0.9574], ["Ta", 0.2727, 0.1988, 0.7151], ["Ti", 0.7907, 0.5372, 0.7796], ["O", 0.3311, 0.5514, 0.696], ["O", 0.6484, 0.9415, 0.9076], ["O", 0.3265, 0.4836, 0.9042], ["Ti", 0.4849, 0.3337, 0.8384], ["O", 0.4422, 0.3305, 0.6957], ["Ti", 0.1859, 0.4777, 0.883], ["O", 0.5093, 0.044, 0.9589], ["O", 0.6608, 0.3706, 0.764], ["Ti", 0.616, 0.4579, 0.6791], ["O", 0.9423, 0.995, 0.9111], ["O", 0.7979, 0.6384, 0.9622], ["O", 0.6342, 0.6494, 0.6897], ["O", 0.3722, 0.9075, 0.8561], ["Ti", 0.7458, 0.9781, 0.8374], ["O", 0.159, 0.8155, 0.9594], ["O", 0.0347, 0.519, 0.9616], ["Ti", 0.2163, 0.497, 0.7292], ["O", 0.1262, 0.0636, 0.7475], ["N", 0.4609, 0.4947, 0.8368], ["Ti", 0.47, 0.6337, 0.6675], ["O", 0.9441, 0.8537, 0.709], ["O", 0.6477, 0.7953, 0.8479], ["O", 0.4593, 0.6717, 0.7952], ["Ti", 0.0048, 0.9114, 0.827], ["O", 0.2553, 0.6425, 0.7499], ["Ta", 0.6757, 0.5363, 0.9331], ["O", 0.807, 0.5428, 0.9053], ["O", 0.8001, 0.1364, 0.6489], ["Ti", 0.9712, 0.1241, 0.6707], ["O", 0.5364, 0.0489, 0.6904], ["Ti", 0.765, 0.8179, 0.708], ["Ti", 0.7766, 0.2896, 0.8293], ["Ti", 0.1265, 0.0364, 0.9324], ["O", 0.0192, 0.983, 0.9631], ["O", 0.3325, 0.818, 0.9132], ["O", 0.3944, 0.1598, 0.6444], ["Ti", 0.8532, 0.5577, 0.867], ["O", 0.1094, 0.1883, 0.6975], ["O", 0.9978, 0.2833, 0.9026], ["Ta", 0.3275, 0.029, 0.878], ["O", 0.1925, 0.2023, 0.9106], ["N", 0.4885, 0.1034, 0.9055], ["O", 0.0202, 0.5108, 0.6468], ["Ti", 0.021, 0.362, 0.9419], ["N", 0.0554, 0.4604, 0.7062], ["O", 0.2366, 0.3429, 0.7431], ["O", 0.2103, 0.3699, 0.7999], ["O", 0.6712, 0.4906, 0.8523], ["Ti", 0.7495, 0.8757, 0.9248], ["O", 0.4808, 0.5034, 0.6471], ["Ti", 0.9477, 0.5589, 0.713], ["O", 0.3109, 0.6275, 0.6469], ["O", 0.8554, 0.4767, 0.807], ["O", 0.6969, 0.8686, 0.9609], ["O", 0.6529, 0.3485, 0.9581], ["O", 0.0524, 0.7093, 0.6925], ["O", 0.1414, 0.3139, 0.8585], ["O", 0.4913, 0.4974, 0.9588], ["Ti", 0.0507, 0.2266, 0.8238], ["O", 0.5959, 0.2619, 0.8179], ["Ta", 0.2149, 0.7484, 0.8409], ["O", 0.8873, 0.7159, 0.6483], ["Ti", 0.2328, 0.2313, 0.7767], ["N", 0.0007, 0.0018, 0.6513], ["O", 0.1039, 0.3148, 0.6494], ["Ti", 0.6593, 0.6428, 0.8342], ["N", 0.2551, 0.5995, 0.8495], ["Ti", 0.5033, 0.2181, 0.78], ["O", 0.9947, 0.846, 0.788], ["O", 0.8417, 0.3873, 0.862], ["Ti", 0.3738, 0.0254, 0.667], ["Ti", 0.5006, 0.9555, 0.9232], ["O", 0.8666, 0.7444, 0.8437], ["O", 0.3196, 0.1645, 0.9562], ["Ti", 0.4958, 0.2102, 0.9384], ["Ti", 0.0265, 0.8385, 0.6701], ["O", 0.9247, 0.6317, 0.7484], ["O", 0.9159, 0.2587, 0.8126], ["N", 0.945, 0.0513, 0.8486], ["O", 0.6957, 0.625, 0.7958], ["O", 0.1931, 0.8798, 0.6478], ["O", 0.599, 0.8148, 0.6503], ["O", 0.2362, 0.763, 0.8009], ["O", 0.4828, 0.9668, 0.6424], ["O", 0.3328, 0.6903, 0.9617], ["O", 0.7316, 0.9444, 0.7983], ["Ti", 0.1365, 0.4839, 0.6682], ["Ti", 0.2, 0.6942, 0.941], ["O", 0.1177, 0.5428, 0.9112], ["O", 0.1567, 0.9225, 0.8418], ["O", 0.8746, 0.2223, 0.9599], ["O", 0.2044, 0.8633, 0.746], ["Ti", 0.0476, 0.8703, 0.7506], ["Ti", 0.638, 0.0012, 0.6681], ["O", 0.4387, 0.0345, 0.7769], ["O", 0.7803, 0.9822, 0.6921], ["O", 0.5022, 0.3597, 0.9177]]}, "structure_after_r2scan": {"lattice_angstrom": [[9.567, 5.524, 0.0], [-9.567, 5.524, 0.0], [0.0, 0.0, 46.128]], "sites_fractional": [["Ga", 0.9992, 0.5009, 0.6078], ["Ga", 0.1702, 0.8377, 0.608], ["Ga", 0.9985, 0.9972, 0.611], ["Ga", 0.1596, 0.3285, 0.6088], ["Ga", 0.3301, 0.6646, 0.6072], ["Ga", 0.337, 0.1659, 0.6074], ["Ga", 0.4969, 0.4974, 0.607], ["Ga", 0.6599, 0.8307, 0.6099], ["Ga", 0.4973, 0.9968, 0.6042], ["Ga", 0.6637, 0.3397, 0.6093], ["Ga", 0.8388, 0.67, 0.6098], ["Ga", 0.8288, 0.1662, 0.6086], ["N", 0.1663, 0.6693, 0.5943], ["N", 0.3326, 0.9998, 0.5924], ["N", 0.1664, 0.165, 0.5959], ["N", 0.3277, 0.4948, 0.5943], ["N", 0.4977, 0.8279, 0.5929], ["N", 0.4982, 0.3345, 0.5933], ["N", 0.6683, 0.6677, 0.5962], ["N", 0.8294, 0.9971, 0.5959], ["N", 0.6651, 0.1716, 0.595], ["N", 0.8338, 0.5027, 0.5948], ["N", 0.0023, 0.8359, 0.5945], ["N", 0.9952, 0.3309, 0.5942], ["Ga", 0.1668, 0.6675, 0.552], ["Ga", 0.3324, 0.9997, 0.551], ["Ga", 0.1664, 0.1663, 0.5528], ["Ga", 0.3321, 0.4988, 0.552], ["Ga", 0.5, 0.8318, 0.5513], ["Ga", 0.4999, 0.3334, 0.5516], ["Ga", 0.6678, 0.6676, 0.5528], ["Ga", 0.8329, 0.9992, 0.5529], ["Ga", 0.6675, 0.1687, 0.5522], ["Ga", 0.8335, 0.5007, 0.5524], ["Ga", 0.0004, 0.834, 0.5524], ["Ga", 0.9994, 0.333, 0.552], ["N", 0.0, 0.5, 0.5381], ["N", 0.1667, 0.8333, 0.5381], ["N", 0.0, 0.0, 0.5381], ["N", 0.1667, 0.3333, 0.5381], ["N", 0.3333, 0.6667, 0.5381], ["N", 0.3333, 0.1667, 0.5381], ["N", 0.5, 0.5, 0.5381], ["N", 0.6667, 0.8333, 0.5381], ["N", 0.5, 0.0, 0.5381], ["N", 0.6667, 0.3333, 0.5381], ["N", 0.8333, 0.6667, 0.5381], ["N", 0.8333, 0.1667, 0.5381], ["Ga", 0.0, 0.5, 0.4956], ["Ga", 0.1667, 0.8333, 0.4956], ["Ga", 0.0, 0.0, 0.4956], ["Ga", 0.1667, 0.3333, 0.4956], ["Ga", 0.3333, 0.6667, 0.4956], ["Ga", 0.3333, 0.1667, 0.4956], ["Ga", 0.5, 0.5, 0.4956], ["Ga", 0.6667, 0.8333, 0.4956], ["Ga", 0.5, 0.0, 0.4956], ["Ga", 0.6667, 0.3333, 0.4956], ["Ga", 0.8333, 0.6667, 0.4956], ["Ga", 0.8333, 0.1667, 0.4956], ["N", 0.1667, 0.6667, 0.4818], ["N", 0.3333, 1.0, 0.4818], ["N", 0.1667, 0.1667, 0.4818], ["N", 0.3333, 0.5, 0.4818], ["N", 0.5, 0.8333, 0.4818], ["N", 0.5, 0.3333, 0.4818], ["N", 0.6667, 0.6667, 0.4818], ["N", 0.8333, 1.0, 0.4818], ["N", 0.6667, 0.1667, 0.4818], ["N", 0.8333, 0.5, 0.4818], ["N", 0.0, 0.8333, 0.4818], ["N", 1.0, 0.3333, 0.4818], ["Ga", 0.1667, 0.6667, 0.4393], ["Ga", 0.3333, 1.0, 0.4393], ["Ga", 0.1667, 0.1667, 0.4393], ["Ga", 0.3333, 0.5, 0.4393], ["Ga", 0.5, 0.8333, 0.4393], ["Ga", 0.5, 0.3333, 0.4393], ["Ga", 0.6667, 0.6667, 0.4393], ["Ga", 0.8333, 1.0, 0.4393], ["Ga", 0.6667, 0.1667, 0.4393], ["Ga", 0.8333, 0.5, 0.4393], ["Ga", 0.0, 0.8333, 0.4393], ["Ga", 1.0, 0.3333, 0.4393], ["N", 0.0, 0.5, 0.4255], ["N", 0.1667, 0.8333, 0.4255], ["N", 0.0, 0.0, 0.4255], ["N", 0.1667, 0.3333, 0.4255], ["N", 0.3333, 0.6667, 0.4255], ["N", 0.3333, 0.1667, 0.4255], ["N", 0.5, 0.5, 0.4255], ["N", 0.6667, 0.8333, 0.4255], ["N", 0.5, 0.0, 0.4255], ["N", 0.6667, 0.3333, 0.4255], ["N", 0.8333, 0.6667, 0.4255], ["N", 0.8333, 0.1667, 0.4255], ["Ga", 0.0, 0.5, 0.383], ["Ga", 0.1667, 0.8333, 0.383], ["Ga", 0.0, 0.0, 0.383], ["Ga", 0.1667, 0.3333, 0.383], ["Ga", 0.3333, 0.6667, 0.383], ["Ga", 0.3333, 0.1667, 0.383], ["Ga", 0.5, 0.5, 0.383], ["Ga", 0.6667, 0.8333, 0.383], ["Ga", 0.5, 0.0, 0.383], ["Ga", 0.6667, 0.3333, 0.383], ["Ga", 0.8333, 0.6667, 0.383], ["Ga", 0.8333, 0.1667, 0.383], ["N", 0.1667, 0.6667, 0.3692], ["N", 0.3333, 1.0, 0.3692], ["N", 0.1667, 0.1667, 0.3692], ["N", 0.3333, 0.5, 0.3692], ["N", 0.5, 0.8333, 0.3692], ["N", 0.5, 0.3333, 0.3692], ["N", 0.6667, 0.6667, 0.3692], ["N", 0.8333, 1.0, 0.3692], ["N", 0.6667, 0.1667, 0.3692], ["N", 0.8333, 0.5, 0.3692], ["N", 0.0, 0.8333, 0.3692], ["N", 1.0, 0.3333, 0.3692], ["H", 0.3333, 1.0, 0.3471], ["H", 0.1667, 0.1667, 0.3471], ["H", 0.3333, 0.5, 0.3471], ["H", 0.5, 0.8333, 0.3471], ["H", 0.6667, 0.6667, 0.3471], ["H", 0.6667, 0.1667, 0.3471], ["H", 0.8333, 0.5, 0.3471], ["H", 0.0, 0.8333, 0.3471], ["H", 1.0, 0.3333, 0.3471], ["Ga", 0.0041, 0.5007, 0.0006], ["Ga", 0.1628, 0.829, 0.9983], ["Ga", 0.0011, 0.9985, 0.0023], ["Ga", 0.1691, 0.3356, 0.999], ["Ga", 0.335, 0.6687, 0.001], ["Ga", 0.3304, 0.1653, 0.999], ["Ga", 0.5, 0.5001, 0.9995], ["Ga", 0.6711, 0.8358, 0.0005], ["Ga", 0.5008, 0.0016, 0.9991], ["Ga", 0.669, 0.3342, 0.9991], ["Ga", 0.8315, 0.6638, 0.0009], ["Ga", 0.8386, 0.1712, 0.0004], ["N", 0.1683, 0.6683, 0.0146], ["N", 0.331, 0.9986, 0.0124], ["N", 0.1692, 0.1691, 0.014], ["N", 0.3359, 0.5021, 0.0138], ["N", 0.5039, 0.8373, 0.0133], ["N", 0.4996, 0.3314, 0.013], ["N", 0.6651, 0.666, 0.0141], ["N", 0.8364, 0.0034, 0.0143], ["N", 0.668, 0.1674, 0.0132], ["N", 0.8348, 0.4974, 0.0137], ["N", 0.9984, 0.8283, 0.0144], ["N", 0.0052, 0.3361, 0.0149], ["Ga", 0.1666, 0.6671, 0.0563], ["Ga", 0.3326, 0.9996, 0.0554], ["Ga", 0.1678, 0.168, 0.0562], ["Ga", 0.3335, 0.4999, 0.056], ["Ga", 0.5006, 0.8342, 0.0559], ["Ga", 0.4998, 0.3329, 0.0557], ["Ga", 0.6661, 0.6663, 0.0562], ["Ga", 0.8337, 0.0009, 0.0565], ["Ga", 0.6669, 0.167, 0.0558], ["Ga", 0.8337, 0.4993, 0.0561], ["Ga", 0.0002, 0.832, 0.0564], ["Ga", 0.0013, 0.334, 0.0565], ["N", 0.0, 0.5, 0.0702], ["N", 0.1667, 0.8333, 0.0702], ["N", 0.0, 0.0, 0.0702], ["N", 0.1667, 0.3333, 0.0702], ["N", 0.3333, 0.6667, 0.0702], ["N", 0.3333, 0.1667, 0.0702], ["N", 0.5, 0.5, 0.0702], ["N", 0.6667, 0.8333, 0.0702], ["N", 0.5, 0.0, 0.0702], ["N", 0.6667, 0.3333, 0.0702], ["N", 0.8333, 0.6667, 0.0702], ["N", 0.8333, 0.1667, 0.0702], ["Ga", 0.0, 0.5, 0.1126], ["Ga", 0.1667, 0.8333, 0.1126], ["Ga", 0.0, 0.0, 0.1126], ["Ga", 0.1667, 0.3333, 0.1126], ["Ga", 0.3333, 0.6667, 0.1126], ["Ga", 0.3333, 0.1667, 0.1126], ["Ga", 0.5, 0.5, 0.1126], ["Ga", 0.6667, 0.8333, 0.1126], ["Ga", 0.5, 0.0, 0.1126], ["Ga", 0.6667, 0.3333, 0.1126], ["Ga", 0.8333, 0.6667, 0.1126], ["Ga", 0.8333, 0.1667, 0.1126], ["N", 0.1667, 0.6667, 0.1265], ["N", 0.3333, 1.0, 0.1265], ["N", 0.1667, 0.1667, 0.1265], ["N", 0.3333, 0.5, 0.1265], ["N", 0.5, 0.8333, 0.1265], ["N", 0.5, 0.3333, 0.1265], ["N", 0.6667, 0.6667, 0.1265], ["N", 0.8333, 1.0, 0.1265], ["N", 0.6667, 0.1667, 0.1265], ["N", 0.8333, 0.5, 0.1265], ["N", 0.0, 0.8333, 0.1265], ["N", 1.0, 0.3333, 0.1265], ["Ga", 0.1667, 0.6667, 0.1689], ["Ga", 0.3333, 1.0, 0.1689], ["Ga", 0.1667, 0.1667, 0.1689], ["Ga", 0.3333, 0.5, 0.1689], ["Ga", 0.5, 0.8333, 0.1689], ["Ga", 0.5, 0.3333, 0.1689], ["Ga", 0.6667, 0.6667, 0.1689], ["Ga", 0.8333, 1.0, 0.1689], ["Ga", 0.6667, 0.1667, 0.1689], ["Ga", 0.8333, 0.5, 0.1689], ["Ga", 0.0, 0.8333, 0.1689], ["Ga", 1.0, 0.3333, 0.1689], ["N", 0.0, 0.5, 0.1828], ["N", 0.1667, 0.8333, 0.1828], ["N", 0.0, 0.0, 0.1828], ["N", 0.1667, 0.3333, 0.1828], ["N", 0.3333, 0.6667, 0.1828], ["N", 0.3333, 0.1667, 0.1828], ["N", 0.5, 0.5, 0.1828], ["N", 0.6667, 0.8333, 0.1828], ["N", 0.5, 0.0, 0.1828], ["N", 0.6667, 0.3333, 0.1828], ["N", 0.8333, 0.6667, 0.1828], ["N", 0.8333, 0.1667, 0.1828], ["Ga", 0.0, 0.5, 0.2252], ["Ga", 0.1667, 0.8333, 0.2252], ["Ga", 0.0, 0.0, 0.2252], ["Ga", 0.1667, 0.3333, 0.2252], ["Ga", 0.3333, 0.6667, 0.2252], ["Ga", 0.3333, 0.1667, 0.2252], ["Ga", 0.5, 0.5, 0.2252], ["Ga", 0.6667, 0.8333, 0.2252], ["Ga", 0.5, 0.0, 0.2252], ["Ga", 0.6667, 0.3333, 0.2252], ["Ga", 0.8333, 0.6667, 0.2252], ["Ga", 0.8333, 0.1667, 0.2252], ["N", 0.1667, 0.6667, 0.2391], ["N", 0.3333, 1.0, 0.2391], ["N", 0.1667, 0.1667, 0.2391], ["N", 0.3333, 0.5, 0.2391], ["N", 0.5, 0.8333, 0.2391], ["N", 0.5, 0.3333, 0.2391], ["N", 0.6667, 0.6667, 0.2391], ["N", 0.8333, 1.0, 0.2391], ["N", 0.6667, 0.1667, 0.2391], ["N", 0.8333, 0.5, 0.2391], ["N", 0.0, 0.8333, 0.2391], ["N", 1.0, 0.3333, 0.2391], ["H", 0.3333, 1.0, 0.2612], ["H", 0.1667, 0.1667, 0.2612], ["H", 0.3333, 0.5, 0.2612], ["H", 0.5, 0.8333, 0.2612], ["H", 0.6667, 0.6667, 0.2612], ["H", 0.6667, 0.1667, 0.2612], ["H", 0.8333, 0.5, 0.2612], ["H", 0.0, 0.8333, 0.2612], ["H", 1.0, 0.3333, 0.2612], ["O", 0.2637, 0.0363, 0.6969], ["O", 0.0631, 0.6412, 0.8615], ["Ti", 0.6019, 0.8266, 0.7702], ["O", 0.1753, 0.9386, 0.9017], ["Ti", 0.0163, 0.1332, 0.8887], ["O", 0.383, 0.2029, 0.751], ["O", 0.703, 0.0829, 0.8481], ["Ti", 0.368, 0.5419, 0.8177], ["O", 0.6586, 0.394, 0.6466], ["O", 0.7276, 0.8112, 0.7449], ["Ti", 0.3294, 0.3588, 0.9356], ["N", 0.3737, 0.1949, 0.8617], ["O", 0.6654, 0.6675, 0.9149], ["O", 0.765, 0.4763, 0.6995], ["Ti", 0.3147, 0.817, 0.7649], ["O", 0.4828, 0.8467, 0.7476], ["O", 0.1189, 0.1035, 0.8039], ["O", 0.4044, 0.2632, 0.8012], ["N", 0.1792, 0.3448, 0.9576], ["Ta", 0.2843, 0.1993, 0.7159], ["Ti", 0.8011, 0.4752, 0.777], ["O", 0.3337, 0.5488, 0.6959], ["O", 0.6299, 0.9109, 0.9087], ["O", 0.3439, 0.469, 0.905], ["Ti", 0.5015, 0.3272, 0.8382], ["O", 0.4496, 0.3324, 0.6963], ["Ti", 0.2191, 0.4827, 0.8823], ["O", 0.5025, 0.0274, 0.9588], ["O", 0.6672, 0.3083, 0.762], ["Ti", 0.62, 0.4586, 0.6785], ["O", 0.9335, 0.9603, 0.9112], ["O", 0.7942, 0.6261, 0.9623], ["O", 0.6359, 0.6492, 0.6911], ["O", 0.3853, 0.9041, 0.8545], ["Ti", 0.7736, 0.9996, 0.8279], ["O", 0.1519, 0.8002, 0.9584], ["O", 0.0321, 0.5046, 0.9607], ["Ti", 0.2159, 0.4814, 0.7284], ["O", 0.13, 0.0683, 0.7487], ["N", 0.4901, 0.5003, 0.8342], ["Ti", 0.4759, 0.6357, 0.6679], ["O", 0.9462, 0.8482, 0.7102], ["O", 0.7124, 0.8062, 0.8284], ["O", 0.4758, 0.6749, 0.7911], ["Ti", 0.0106, 0.8978, 0.8279], ["O", 0.2384, 0.6179, 0.7499], ["Ta", 0.6767, 0.5195, 0.9327], ["O", 0.8167, 0.5361, 0.9059], ["O", 0.8071, 0.1392, 0.6491], ["Ti", 0.9807, 0.1245, 0.6711], ["O", 0.5468, 0.0595, 0.6903], ["Ti", 0.7697, 0.8205, 0.7081], ["Ti", 0.7816, 0.2694, 0.8314], ["Ti", 0.1135, 0.0103, 0.9307], ["O", 0.0319, 0.9857, 0.9643], ["O", 0.3183, 0.7919, 0.9114], ["O", 0.3914, 0.1579, 0.6451], ["Ti", 0.8679, 0.5482, 0.8679], ["O", 0.1181, 0.1848, 0.6982], ["O", 0.9509, 0.2263, 0.9066], ["Ta", 0.3298, 0.0197, 0.8759], ["O", 0.1777, 0.1811, 0.912], ["N", 0.4813, 0.0821, 0.9055], ["O", 0.0246, 0.5088, 0.647], ["Ti", 0.0162, 0.3411, 0.9413], ["N", 0.0561, 0.4403, 0.7042], ["O", 0.2538, 0.3406, 0.7439], ["O", 0.2264, 0.3646, 0.8026], ["O", 0.689, 0.476, 0.8513], ["Ti", 0.739, 0.8524, 0.9246], ["O", 0.489, 0.5057, 0.6475], ["Ti", 0.9488, 0.5388, 0.7105], ["O", 0.3187, 0.6289, 0.6468], ["O", 0.8747, 0.4251, 0.8055], ["O", 0.7032, 0.8538, 0.9615], ["O", 0.6539, 0.3353, 0.9584], ["O", 0.0548, 0.703, 0.6933], ["O", 0.1322, 0.3061, 0.8633], ["O", 0.4897, 0.4801, 0.9591], ["Ti", 0.0715, 0.2157, 0.8269], ["O", 0.6018, 0.2394, 0.8193], ["Ta", 0.23, 0.739, 0.8407], ["O", 0.8867, 0.708, 0.649], ["Ti", 0.2499, 0.2293, 0.7782], ["N", 0.0039, 0.9968, 0.6523], ["O", 0.1115, 0.311, 0.649], ["Ti", 0.6923, 0.6298, 0.8278], ["N", 0.2924, 0.6041, 0.8491], ["Ti", 0.5045, 0.1875, 0.7806], ["O", 0.988, 0.8437, 0.7875], ["O", 0.8495, 0.3722, 0.8629], ["Ti", 0.378, 0.0256, 0.6675], ["Ti", 0.485, 0.9303, 0.9233], ["O", 0.8864, 0.7212, 0.8446], ["O", 0.3271, 0.1648, 0.9563], ["Ti", 0.4963, 0.1951, 0.9381], ["Ti", 0.0291, 0.8282, 0.6706], ["O", 0.9316, 0.5735, 0.7482], ["O", 0.9115, 0.2053, 0.8153], ["N", 0.9627, 0.0363, 0.8485], ["O", 0.7207, 0.5721, 0.7928], ["O", 0.1951, 0.8758, 0.6483], ["O", 0.6058, 0.8159, 0.6507], ["O", 0.2298, 0.7363, 0.8006], ["O", 0.4873, 0.9671, 0.6432], ["O", 0.3321, 0.6881, 0.9614], ["O", 0.6957, 0.9821, 0.791], ["Ti", 0.1438, 0.4802, 0.6672], ["Ti", 0.1915, 0.6748, 0.9406], ["O", 0.1227, 0.5103, 0.911], ["O", 0.1652, 0.9077, 0.8417], ["O", 0.8736, 0.212, 0.9619], ["O", 0.1893, 0.8493, 0.7464], ["Ti", 0.046, 0.8805, 0.7506], ["Ti", 0.6457, 0.007, 0.6687], ["O", 0.4215, 0.0019, 0.7802], ["O", 0.7862, 0.9847, 0.6924], ["O", 0.5085, 0.3451, 0.9171]]}, "definitions": "The barrier for holes is the channel's valence edge less the insulator's, and that for electrons is the insulator's conduction edge less the channel's. By our own rule, the glass's valence edge passes over one filled level for every 20 anions, which in oxides usually puts it 0.2 to 0.7 eV under the highest, and with nitrogen can put it further. Its conduction edge passes over up to as many empty levels that are spread over fewer than ten atoms.", "run_times": ["r²SCAN and HSE06 on the channel's crystal (4 atoms): 11 s on 16 vCPUs (Intel Xeon).", "melt, quench and vibrations of the glass with PET-MAD, 6 runs (106 atoms): 1,967 to 2,781 s each on 4 vCPUs (AMD EPYC).", "r²SCAN relaxation of the glass in the DFT code, 6 runs (106 atoms): 292 to 1,946 s each on 16 vCPUs (AMD EPYC, Intel Xeon).", "levels of the glass in the DFT code, once with HSE06 and twice with dielectric-dependent PBE0, 6 runs (106 atoms): 282 to 633 s each on 16 vCPUs (AMD EPYC, Intel Xeon).", "melt and quench of the insulator on the channel with PET-MAD, 10 runs (286 atoms): 1,204 to 2,540 s each on 16 vCPUs (AMD EPYC, Intel Xeon).", "r²SCAN relaxation of the stack in the DFT code, 10 runs (376 atoms): 294 to 1,005 s each on 16 vCPUs (AMD EPYC, Intel Xeon)."]}